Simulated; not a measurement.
{"formula": "NiPt2", "space_group": "I4/mmm", "property": "band gap", "method": {"name": "HSE06, without phonons or spin–orbit coupling", "program": "dft", "known_error": "In our tests HSE06 closed several narrow gaps, of up to 0.3 eV, and an optical one of 0.75 eV. A zero can also be false where the real crystal has a lower symmetry."}, "notes": ["The remaining notes are on the crystal's structure and ground state.", "r²SCAN can give a metal moments that are too large, or that the real one lacks, and can choose the wrong order."], "structure": {"cell": {"a": 2.738, "c": 11.101}, "sites": [["Ni", "2a", 0, 0, 0], ["Pt", "4e", 0, 0, 0.3438]], "relaxed_in": "r²SCAN", "starting_structure": "a calculated one from the Alexandria database"}, "values": {"band_gap_eV": 0.0}, "ground_state": {"method": "r²SCAN", "program": "dft", "energy_above_hull_meV_per_atom": 0, "band_gap_eV": 0.0, "band_gap_with_spin_orbit_eV": 0.0, "magnetic_order": "ferromagnetic"}, "notes_on_the_results": {"notes": ["Neither spin has a gap at the Fermi level in HSE06."]}, "run_times": {"this_property": ["HSE06 single point with band energies (3 atoms, 512 k-points, bands at 7 k-points, spin-polarised): 65 min on 16 vCPUs (AMD EPYC).", "HSE06 single point (3 atoms, 512 k-points, spin-polarised): 45 min on 16 vCPUs (AMD EPYC).", "Together these used 29 vCPU-hours."]}}